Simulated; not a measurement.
{"material": "amorphous Hf₄₃Y₃₇La₁₅Al₅ oxide", "nominal_atomic_percent": {"Al": 1.84, "Hf": 15.84, "La": 5.52, "O": 63.17, "Y": 13.63}, "how_its_cells_were_made": "The learned potential PET-MAD-S 1.6 cooled 6 melts of about 101 atoms (starting temperature 4300 to 4500 K) at 95 to 290 K/ps, with its pressure corrected to DFT's, to 45% of their starting temperature, and then to 300 K in a few ps. VASP, in r²SCAN+rVV10 without spin, then relaxed each glass's atoms and volume at 0 K. Springs kept the hot anions from pairing. So fast a quench leaves more disorder than a real glass has, and the composition may really crystallise or unmix.", "cell": "Number 4 of 6. One cell's values scatter about the glass's.", "atoms_in_the_cell": {"Al": 1, "Hf": 16, "La": 5, "O": 62, "Y": 14}, "structure": {"method": "A learned potential's quench, last relaxed in r²SCAN+rVV10 by our DFT code.", "cubic_cell_side_angstrom": 10.963, "positions_angstrom": {"Al": [[6.4, 2.52, 9.91]], "Hf": [[3.05, 6.39, 1.62], [8.33, 5.55, 5.24], [2.74, 7.88, 4.9], [4.21, 10.69, 5.1], [0.46, 5.63, 6.54], [1.26, 3.65, 1.9], [2.25, 0.93, 7.52], [5.35, 4.24, 0.92], [6.33, 0.68, 1.89], [2.7, 8.59, 8.33], [3.24, 4.95, 4.95], [8.58, 5.48, 1.55], [0.64, 3.23, 9.18], [0.71, 2.64, 5.26], [8.75, 9.28, 1.76], [3.35, 9.62, 1.95]], "La": [[5.81, 7.56, 10.41], [0.5, 10.89, 3.31], [9.25, 1.25, 7.46], [9.45, 1.7, 0.3], [3.71, 4.75, 8.72]], "O": [[5.94, 9.92, 6.02], [9.33, 5.68, 3.42], [0.25, 3.4, 0.21], [7.55, 4.59, 6.87], [3.53, 4.37, 1.95], [7.67, 8.88, 0.12], [4.26, 1.09, 6.64], [6.98, 7.04, 5.07], [2.05, 4.32, 6.53], [9.95, 6.87, 5.82], [3.41, 9.21, 6.4], [4.56, 3.52, 4.93], [10.3, 1.15, 5.04], [1.49, 7.34, 7.21], [1.03, 8.97, 4.86], [0.93, 1.21, 9.83], [2.03, 8.08, 2.62], [2.96, 0.04, 3.39], [6.13, 9.19, 8.69], [5.65, 2.59, 2.05], [6.61, 2.04, 8.24], [10.26, 4.13, 5.54], [5.5, 0.71, 3.86], [2.01, 10.38, 0.77], [9.5, 2.89, 9.15], [10.25, 10.46, 1.14], [10.33, 8.2, 8.97], [7.37, 4.04, 4.36], [3.85, 6.36, 3.49], [8.25, 0.69, 2.6], [4.67, 10.89, 1.02], [1.48, 6.21, 4.7], [7.75, 1.46, 5.53], [2.41, 2.1, 1.54], [10.63, 5.14, 8.31], [1.85, 8.15, 10.08], [0.52, 2.16, 7.3], [9.58, 9.28, 3.71], [6.82, 4.2, 10.31], [1.14, 10.15, 7.84], [1.8, 4.93, 9.62], [4.26, 5.71, 10.92], [9.62, 7.51, 1.62], [4.43, 7.96, 1.36], [9.26, 5.76, 10.7], [4.71, 2.85, 10.41], [2.09, 1.11, 5.47], [8.76, 9.85, 6.8], [8.63, 3.54, 1.68], [7.04, 1.3, 0.03], [4.04, 6.47, 6.03], [7.26, 6.89, 8.51], [4.21, 7.3, 8.58], [6.9, 9.41, 2.77], [6.57, 5.88, 1.66], [2.03, 3.57, 3.93], [3.47, 10.65, 8.88], [4.28, 8.9, 3.96], [2.71, 2.55, 8.7], [9.34, 10.93, 9.42], [0.0, 2.46, 2.99], [1.13, 5.74, 1.51]], "Y": [[10.87, 7.32, 3.45], [3.81, 2.24, 3.24], [5.79, 7.74, 6.94], [6.34, 2.96, 6.02], [7.77, 10.35, 4.78], [8.39, 4.96, 8.87], [3.07, 1.16, 10.69], [0.29, 6.5, 10.16], [10.71, 8.84, 6.68], [0.4, 10.04, 10.14], [5.53, 0.09, 8.03], [8.83, 2.57, 3.72], [5.84, 7.49, 3.23], [8.35, 9.01, 8.98]]}}, "density": {"method": "The volume that VASP's r²SCAN+rVV10 gave after the learned potential's quench.", "known_error": "It was 4% from the measured density (root mean square) in 45 oxide glasses and dense films.", "g_per_cm3": 7.33}, "thermal_conductivity": {"method": "Calculated by the harmonic theory of Allen and Feldman, in r²SCAN+rVV10 without spin, by our plane-wave PAW DFT code. That relaxed the cell's atoms again at its volume, to 0.003 eV/Å, and found its force constants by perturbation theory, at 500 eV and Γ. They were interpolated to 4×4×4 wavevectors, with the long-ranged forces of the Born charges. A mode's diffusivity sums its couplings to the others by the heat flux, and we gave that sum's delta function a Gaussian's standard deviation of 1 meV, which is four spacings of the lower half of the modes. The modes have Bose–Einstein statistics, and the structure is frozen at every temperature. Anharmonicity, the long free paths of sound waves, any electrons' heat and a film's interfaces are left out.", "known_error": "It usually reads low, and it failed its check on films. For about 55 bulk oxide glasses at room temperature, it gave a median 0.8 of the measured value, and 0.65 to 1.1 for eight in ten. About a quarter of those were measured as diffusivities, which we multiplied by our own heat capacities. For 19 oxide and nitride films the median was 0.8 too, but that range was 0.5 to 1.6, and it predicted the changes between one laboratory's films no better than assuming none. In–Zn and In–Ga–Zn oxides read 0.45 to 0.75, and no oxide of Hf or Zr could be checked. Other temperatures are nearly unchecked, and the cold values can be much lower still, as Si₃N₄'s was at 100 K.", "at_300_k_w_per_m_k": 0.827, "along_x_y_and_z_at_300_k_w_per_m_k": [0.774, 0.868, 0.84], "by_temperature_w_per_m_k": {"100 K": 0.423, "150 K": 0.581, "200 K": 0.694, "250 K": 0.773, "300 K": 0.827, "400 K": 0.893, "500 K": 0.929, "600 K": 0.95}}, "dielectric_response": {"method": "Perturbation theory in r²SCAN+rVV10 by our DFT code, on a shifted 2×2×2 mesh, with the ions' part from the harmonic modes at Γ. One soft mode can dominate that part in a cell.", "known_error": "These weren't themselves checked against measurements. In 356 oxide cells both constants were a median 2% above those of a method in VASP, whose static constant erred by about 25% against measured oxides. That one was 1.6 to 1.8 times too high for five of nine films with much La or Zr, and only 0.4 to 0.6 of the four highest measured constants, those of Nb₂O₅, SrTa₂O₆, LaLuO₃ and a bismuth borate.", "electronic_dielectric_constant": 4.18, "static_dielectric_constant": 20.7, "mean_born_charges_e": {"Al": 2.62, "Hf": 4.78, "La": 4.18, "O": -2.48, "Y": 3.83}}, "notes_on_the_results": {"remarks": ["1 of the 6 melts showed Bragg peaks at first, and ended amorphous only when cooled again, faster."]}, "run_times": ["r²SCAN+rVV10 relaxation, perturbation theory with a field and Allen–Feldman sums in our DFT code (98 atoms): 593 s on 16 vCPUs (AMD EPYC)."]}